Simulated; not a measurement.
{"formula": "BeSO4", "space_group": "I-4", "property": "lattice thermal conductivity", "of": {"temperature_K": 600}, "method": {"name": "the phonons' Boltzmann equation with three-phonon, four-phonon and isotope scattering, and wave-like tunnelling between branches, on forces from r²SCAN", "program": "The DFT code, phono3py 4.13 and FourPhonon 1.3, with our own scripts for the force constants", "known_error": "In our test of r²SCAN near 300 K on 44 crystals that are bonded in three dimensions, it lay typically 13% above single crystals' measured values and 50% above polycrystals', and one in ten was off by a factor of 2."}, "notes": ["The conductivity is a mean over directions, for the perfect lattice as it is at 0 K, whether or not that survives to this temperature.", "The force constants were fitted to the forces in 244 randomly displaced supercells, with Born charges found by perturbation theory with r²SCAN.", "The strongest bonds set the cubic forces' share, which says little of a loosely held atom.", "The carriers' medians are weighted by the heat that each mode carries, and that of the free path needn't be the product of the other two. These medians follow whichever modes still carry the heat, so more scattering can raise them.", "Branches are counted from the lowest at each wavevector.", "The phonons' mesh has 2,366 wavevectors, and a listed mode's share of the heat is that of all its equivalent wavevectors together. The modes nearest Γ also stand for the longer waves that the mesh misses, so their shares, and those of the lowest frequencies, depend on the mesh. The four-phonon rates are sampled at random, so the lifetime and share of a mode that is scattered mostly that way can be far off.", "Tunnelling between branches is in the conductivity, and is left out of the shares of the heat and of the medians.", "Wavevectors q are in the reciprocal axes of the conventional cell.", "The remaining notes are on the crystal's structure and ground state.", "The gap in r²SCAN is typically 20 to 30% too narrow, by our tests."], "values": {"conductivity_W_per_m_K": 6.3, "conductivity_by_axis_W_per_m_K": {"a": 6.8, "b": 6.8, "c": 5.5}, "isotopically_pure_conductivity_W_per_m_K": 6.3, "conductivity_in_100_nm_grains_W_per_m_K": 5.5, "conductivity_by_axis_within_one_100_nm_grain_W_per_m_K": {"a": 5.9, "b": 5.9, "c": 4.8}, "frequency_below_which_heat_is_carried_in_100_nm_grains_cm-1": {"50%": 127, "90%": 309}, "percent_of_heat_by_the_lowest_three_branches_in_100_nm_grains": 80, "lattice_thermal_diffusivity_mm2_per_s": 2.2, "isochoric_heat_capacity_MJ_per_m3_K": 2.91, "heat_carriers": {"median_free_path_nm": 7.2, "median_speed_km_per_s": 4.0, "median_lifetime_ps": 1.7, "percent_of_heat_capacity_that_carries_half_the_heat": 4.3}, "frequency_below_which_heat_is_carried_cm-1": {"50%": 116, "90%": 267}, "percent_of_heat_by_frequency_cm-1": {"0 to 50": 16, "50 to 100": 24, "100 to 150": 27, "150 to 200": 13, "200 to 250": 8, "250 to 300": 3, "300 to 350": 1, "350 to 400": 0, "400 to 450": 1, "450 to 500": 2, "over 500": 5}, "percent_of_heat_by_branch": {"1": 23, "2": 32, "3": 27, "4": 4, "5": 4, "6": 2, "7 to 18": 8}, "modes_that_carry_the_most_heat": [{"branch": 2, "at": "q = (1/13, 0, 0)", "equivalent_wavevectors": 4, "frequency_cm-1": 24, "speed_km_per_s": 4.1, "lifetime_ps": 35, "percent_of_heat": 1.6}, {"branch": 2, "at": "q = (1/13, 1/13, 0)", "equivalent_wavevectors": 4, "frequency_cm-1": 36, "speed_km_per_s": 5.3, "lifetime_ps": 20, "percent_of_heat": 1.4}, {"branch": 2, "at": "q = (1/13, 0, 1/7)", "equivalent_wavevectors": 8, "frequency_cm-1": 36, "speed_km_per_s": 4.2, "lifetime_ps": 13, "percent_of_heat": 1.3}, {"branch": 3, "at": "q = (1/13, 0, 0)", "equivalent_wavevectors": 4, "frequency_cm-1": 34, "speed_km_per_s": 5.9, "lifetime_ps": 12, "percent_of_heat": 1.2}, {"branch": 1, "at": "q = (1/13, 0, 1/7)", "equivalent_wavevectors": 8, "frequency_cm-1": 31, "speed_km_per_s": 3.1, "lifetime_ps": 22, "percent_of_heat": 1.1}, {"branch": 1, "at": "q = (1/13, 1/13, 1/7)", "equivalent_wavevectors": 8, "frequency_cm-1": 33, "speed_km_per_s": 3.3, "lifetime_ps": 21, "percent_of_heat": 1.1}, {"branch": 2, "at": "q = (1/13, 1/13, 1/7)", "equivalent_wavevectors": 8, "frequency_cm-1": 48, "speed_km_per_s": 4.5, "lifetime_ps": 10, "percent_of_heat": 1.0}, {"branch": 1, "at": "q = (1/13, 0, 0)", "equivalent_wavevectors": 4, "frequency_cm-1": 15, "speed_km_per_s": 3.0, "lifetime_ps": 41, "percent_of_heat": 1.0}], "heat_capacity_weighted_anharmonic_linewidth_percent_of_frequency": 2.8, "cubic_forces_at_classical_thermal_displacements_percent_of_harmonic": 17, "four_phonon_percent_of_heat_carrying_phonons_scattering": 37, "tunnelling_percent_of_conductivity": 6}, "structure": {"cell": {"a": 4.494, "c": 6.913}, "sites": [["Be", "2a", 0, 0, 0], ["S", "2c", 0, 0.5, 0.25], ["O", "8g", 0.1371, 0.2665, 0.13]], "relaxed_in": "r²SCAN", "starting_structure": "a measured one from the Crystallography Open Database"}, "ground_state": {"method": "r²SCAN", "program": "dft", "energy_above_hull_meV_per_atom": 0, "magnetic_order": "none"}, "notes_on_the_results": {"notes": ["The conductivity would be 74% higher without four-phonon scattering, and unchanged in the relaxation-time approximation.", "Our own correction for the longest sound waves, which phono3py's mesh samples poorly, gives 5% of the conductivity.", "The grains' walls are taken to scatter every phonon. The conductivity in grains includes 0.38 W/(m K) of tunnelling, which was calculated again with the walls' scattering added to the modes' widths. The values by axis within one grain include tunnelling.", "Tunnelling isn't calculated again for the mean values without four-phonon scattering and with one isotope of each element, but is held at 0.38 W/(m K).", "By the fitted force constants, the lowest optical mode at Γ is 184 cm⁻¹, with 99% of its kinetic energy on O; and the lowest mode of the waves that double the cell, at q = (1/2, 0, 1/2), is 71 cm⁻¹, with 69% of its kinetic energy on O and 26% on S. A mode can be low because its atoms are heavy, so these shares needn't show which atom is held most loosely.", "A separate calculation of its harmonic spectrum, by frozen waves, found no imaginary mode at its own wavevectors."]}, "run_times": {"this_property": ["Drawing of randomly displaced supercells: 1 s on 4 vCPUs (Intel Xeon).", "r²SCAN single point, 248 runs: from 4 s (24 atoms, 2×2×2 k-mesh) to 13 s (30 atoms, 12 k-points) on 4 vCPUs (AMD EPYC), summing to 31 min.", "r²SCAN DFPT permittivity and Born charges with their ground state (6 atoms, 5×5×5 k-mesh, further k-points of its own for the field's response): 6 s on 4 vCPUs (AMD EPYC).", "phono3py and FourPhonon, phonon Boltzmann transport with three-phonon scattering and randomly sampled four-phonon processes, after a fit of force constants to given forces (6 atoms, 2,366 three-phonon q-points): 6.0 min on 16 vCPUs (Intel Xeon).", "Together these used 3.7 vCPU-hours."]}}